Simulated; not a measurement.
{"formula": "BaNiSn3", "space_group": "I4mm", "property": "orbital make-up of the electronic states", "method": {"name": "r²SCAN, with Löwdin's projections of the states", "program": "our DFT code", "known_error": "In our tests on 61 crystals, our DFT code and VASP agreed within 0.05 eV on a centre and 1 point on a share nine times in ten, but another choice of orbitals often changes a share by 10 to 60% of itself, and typically moves a centre by 0.1 eV, or by 0.3 for an early metal's d and 0.7 for a metal's p."}, "notes": ["Our DFT code projects the states on free atoms' orbitals, made orthogonal by Löwdin's method, and our own script averages over energy, so counts and shares are approximate.", "A shell's centre is the mean energy of the middle 80% of its filled states, over all its element's atoms, and its marks are the means around their 10% and 90% points. Its count includes its share of the bonds, so a formally empty shell has one too.", "Energies are from the Fermi level, and states are counted down to −12 eV, or −17 for Ba 5p, Sn 5s and Sn 5p. A shell may have gaps between its marks, so its centre is a mean and needn't be a level. Weight in a distant band can pull a mark far out, and the centre too.", "Densities of states are of both spins, and are converged to about 5%, except beside narrow peaks and in dips. Those at the Fermi level are averaged over about 0.1 eV, so beside a steep edge they take in its tail.", "The rest of the states lies in shells that aren't named, such as most elements' outer s, or in no orbital, as between the atoms. Most metals' empty p shells aren't projected on, so their neighbours' counts and shares take in part of that weight.", "The empty d shell of Ba is projected on for the shares, and not for the counts.", "The d shell of Ba is wide enough to take in part of the neighbours' states, so its weight at the Fermi level can be too high.", "These states are calculated without spin–orbit coupling, which would split Ba 5p and Sn 5p."], "structure": {"cell": {"a": 4.833, "c": 10.97}, "sites": [["Ba", "2a", 0, 0, 0], ["Ni", "2a", 0, 0, 0.3415], ["Sn", "2a", 0, 0, 0.5738], ["Sn", "4b", 0, 0.5, 0.2511]], "relaxed_in": "r²SCAN", "starting_structure": "a calculated one from the Materials Project"}, "values": {"filled_shells": {"Ba 5p": {"electrons_per_atom": 6.0, "centre_eV": -13.78, "lower_mark_eV": -13.9, "upper_mark_eV": -12.9}, "Ni 3d": {"electrons_per_atom": 9.0, "centre_eV": -1.8, "lower_mark_eV": -2.8, "upper_mark_eV": -1.0}, "Sn 5s": {"electrons_per_atom": 1.6, "centre_eV": -7.21, "lower_mark_eV": -9.7, "upper_mark_eV": -3.0}, "Sn 5p": {"electrons_per_atom": 2.9, "centre_eV": -2.82, "lower_mark_eV": -7.5, "upper_mark_eV": -0.7}}, "states_at_the_fermi_level_per_eV_per_atom": 0.38, "mean_states_per_eV_per_atom_in_ranges_from_the_fermi_level": {"−1.5 to 0 eV": 0.68, "−0.3 to 0 eV": 0.38, "0 to 0.3 eV": 0.37, "0 to 1.5 eV": 0.42}, "shares_at_the_fermi_level_percent": {"Sn 5p": 52, "Ni 3d": 23, "Ba 5d": 12, "Sn 5s": 9, "the rest": 5}, "states_at_the_fermi_level_per_eV_per_atom_of_its_element": {"Ba 5d": 0.22, "Ni 3d": 0.43, "Sn 5s": 0.056, "Sn 5p": 0.33}}, "ground_state": {"method": "r²SCAN", "program": "our DFT code", "energy_above_hull_meV_per_atom": 10, "magnetic_order": "none"}, "notes_on_the_results": {"notes": ["Within 1.5 eV of the Fermi level the density of states, per eV and atom and averaged over about 0.1 eV, is highest (1.43) at the lower end of that range. Within 1.5 eV of the Fermi level it is lowest (0.20) at +0.80 eV."]}, "run_times": {"this_property": ["Our DFT code, r²SCAN single point with density of states, 2 runs (5 atoms, 8×8×8 k-mesh, 15×15×15 k-mesh for the density of states): 38 to 39 s each on 4 vCPUs (AMD EPYC).", "Of these, the runs added for the analysis of the shells used 2.6 vCPU-minutes.", "Of these, the runs added for the analysis of the Fermi level used 2.5 vCPU-minutes."]}}